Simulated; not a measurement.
{"formula": "AgTiO(AsO4)", "space_group": "C2/c", "property": "relaxed structure and formation energy", "method": {"name": "r²SCAN", "program": "dft", "known_error": "On oxides and halides in our tests, it missed measured formation enthalpies by 0.07 eV per atom and volumes by 1% on average. Its competing phases and elements may have used any of our builds. Put on one zero, their energies agreed within 0.13 meV per atom in nine of ten, but about one magnetic run in fifty ended in another state."}, "notes": ["A learned potential took the relaxation's first steps, and DFT finished it. No distortion of lower symmetry was looked for, except any that an order of spins or orbitals brings, so the crystal may be unstable against one.", "The hull is built from a list of measured and predicted phases of these elements, in the same method. Most of those were relaxed by a learned potential and then loosely by DFT, which in a few left the potential's cell as it was.", "In our tests the cohesive energies of 22 transition metals missed by 0.4 eV per atom on average, and a compound carries its elements' errors in proportion.", "A label such as O1 counts that element's sites, in the structure's order.", "Our list of phases has no other structure of this formula, so none was compared.", "r²SCAN puts Cu's and Ag's filled d levels too high, so such a compound's gap is typically 0.8 to 1.5 eV too narrow, and can close."], "values": {"formation_energy_eV_per_atom": -1.878, "energy_above_hull_meV_per_atom": 4, "cohesive_energy_eV_per_atom": 4.96, "band_gap_eV": 1.8, "gap_is_direct": false, "least_direct_gap_eV": 1.82, "density_g_per_cm3": 5.23, "volume_Å3_per_atom": 12.34, "magnetic_order": "none", "dimensions_of_bonding": 3, "is_polar": false, "nearest_neighbours_Å": {"As–O": 1.69, "Ti–O": 1.87, "Ag–O": 2.38}, "neighbours": {"Ag": "7 O at 2.38 to 2.62 Å", "Ti": "6 O (2 at 1.87, 2 at 2.01 and 2 at 2.03 Å) [TiO₆ octahedron]", "As": "4 O at 1.69 Å [AsO₄ tetrahedron]", "O1": "2 Ti at 1.87 Å (148° apart) and 1 Ag at 2.38 Å", "O2": "1 As at 1.69 Å, 1 Ti at 2.03 Å (As–O–Ti 127°) and 2 Ag at 2.50 and 2.62 Å", "O3": "1 As at 1.69 Å, 1 Ti at 2.01 Å (As–O–Ti 143°) and 1 Ag at 2.56 Å"}, "shortest_distances_of_other_pairs_Å": {"Ag–Ti": 3.41, "Ti–Ti": 3.59}, "lowest_mixture_of_other_formulas": [{"formula": "AgTi2(AsO4)3", "space_group": "R-3c", "share_of_atoms": 0.562, "formation_energy_eV_per_atom": -1.9, "structure_is_by_analogy": true}, {"formula": "Ag3AsO4", "space_group": "C2/c", "share_of_atoms": 0.25, "formation_energy_eV_per_atom": -0.757, "structure_is_by_analogy": true}, {"formula": "TiO2", "space_group": "I4_1/amd", "share_of_atoms": 0.188, "formation_energy_eV_per_atom": -3.326, "structure_is_from": "the Materials Project"}], "energy_above_that_mixture_meV_per_atom": 4}, "structure": {"cell": {"a": 6.789, "b": 8.902, "c": 7.179, "beta": 114.47}, "sites": [["Ag", "4e", 0, 0.3252, 0.25], ["Ti", "4a", 0, 0, 0], ["As", "4e", 0, 0.6833, 0.25], ["O", "4e", 0, 0.0583, 0.25], ["O", "8f", 0.0988, 0.2092, 0.6133], ["O", "8f", 0.1924, 0.431, 0.914]], "relaxed_in": "r²SCAN", "before_relaxation": {"source": "a calculated one from the Alexandria database", "space_group": "C2/c", "cell": {"a": 6.935, "b": 9.009, "c": 7.294, "beta": 114.84}, "sites": [["Ag", "4e", 0, 0.3226, 0.25], ["Ti", "4a", 0, 0, 0], ["As", "4e", 0, 0.6822, 0.25], ["O", "4e", 0, 0.0554, 0.25], ["O", "8f", 0.0951, 0.2103, 0.6095], ["O", "8f", 0.1939, 0.4343, 0.9116]]}}, "notes_on_the_results": {"notes": ["Through its 7 O, Ag shares edges with 2 Ag, 4 Ti and 1 As, and corners with 4 As. Through its 6 O, Ti shares edges with 4 Ag, and corners with 2 Ti (Ti–O–Ti 148°) and 4 As. Through its 4 O, As shares an edge with 1 Ag, and corners with 4 Ag and 4 Ti.", "The formation energy is relative to fcc Ag, ω-Ti (lower in r²SCAN than its usual form), black As (not its usual form) and O₂ molecules.", "The TiO₂ in the mixture lies 14 meV per atom below its usual form, which is in space group P4_2/mnm (COD 9001681).", "The relaxed crystal is itself among the listed phases, one from Alexandria.", "No moments survive from a start with parallel spins.", "The band gap is indirect, from a point near k = (0, 0.5, 0) to Γ. The least direct gap lies at Γ. Here k is in the reciprocal axes of the conventional cell."]}, "run_times": {"relaxation_and_ground_state": ["The learned potential PET-MAD, first guess at the structure, which DFT may not use (16 atoms): 13 s on 4 vCPUs (AMD EPYC).", "r²SCAN single point (16 atoms, 48 k-points, spin-polarised): 13 s on 4 vCPUs (AMD EPYC).", "r²SCAN single point (16 atoms, 245 k-points): 8 s on 16 vCPUs (AMD EPYC).", "r²SCAN relaxation (16 atoms, 48 k-points, 6 steps): 9 s on 16 vCPUs (AMD EPYC).", "r²SCAN single point with band energies (16 atoms, 48 k-points, bands at 108 k-points): 10 s on 16 vCPUs (AMD EPYC).", "r²SCAN single point with band energies (16 atoms, 48 k-points, bands at 15 k-points): 11 s on 4 vCPUs (AMD EPYC).", "Together these used 9.7 vCPU-minutes."]}}